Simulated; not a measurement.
{"material": "VPd₃ on β-Ga₂O₃(010)", "family": "contacts to zinc oxide and gallium oxide", "design": {"semiconductor": "beta-Ga2O3", "face": "(010)", "contact": "VPd3"}, "name": "VPd₃ on β-Ga₂O₃(010)", "semiconductor": "beta-Ga2O3", "semiconductor_face": "(010)", "contact": "VPd3", "contact_structure": "relaxed from COD 2311010", "contact_space_group": "I4/mmm", "spin": "none, so any magnetic order is left out", "terminating_element": null, "segregated_element": null, "method": "Periodic cells of alternating semiconductor and contact, each with two interfaces and its own orientation of the contact, which takes the strain. The learned potential PET-MAD chose each cell's endings and arrangement. The DFT code then relaxed all but the semiconductor's middle in r²SCAN (PAW, 480 eV). A barrier joins r²SCAN's Fermi level to the bulk's HSE06 band edges through the electrostatic potential in that middle. It and the interface energy are means of the cell's two interfaces. The interface energy is against the bulk semiconductor and the strained contact, whose strain energy is the learned potential's, at the chemical potentials given, which are in the middle of any range that is left free, and against the pure element for any added atoms. That with no reservoir has each cell at the potentials that favour it least, of those that the two crystals allow. A relaxation has settled once its forces are under 0.12 eV/Å and the next step promises under 0.03 eV, or once they are under 0.35 eV/Å and two steps have gained under 0.03 eV.", "check_against_measurements": {"summary": "This method failed its comparison with measurements on such contacts. Against published electron barriers of 28 contacts on ZnO and β-Ga₂O₃, it was 0.57 eV off (root mean square), and 0.28 eV too low on average. The difference between two contacts was 0.75 eV off, which is worse than the 0.25 eV of predicting none, as it makes barriers vary with the metal far more than measured ones do. Compounds and interface energies are unchecked. That comparison came before the search was made to favour stoichiometric faces, and a rerun of most of its cases was still worse than predicting none. The calculated gaps of ZnO and β-Ga₂O₃ are only 2.50 and 4.19 eV, against a measured 3.35 (as quoted in Allen's thesis, University of Canterbury, 2008) and 4.88 (as quoted by Mock et al., Physical Review B 96, 245205, 2017), so hole barriers are probably too low. So these values are this method's, and aren't known to be a real contact's.", "properties": {}}, "notes": ["with one cell, the barrier is that of the arrangement found, and another search could give a different one", "every interface is clean and at 0 K; the search lets the outer 3 to 4 Å of each crystal mix, which for a reactive metal can take up most or all of the contact, as that may be only 11 Å thick", "the search is short and can miss the lowest arrangement, and the barriers have no image lowering or band bending", "the k-mesh is shifted to leave out the zone's centre, so states at a band's very edge aren't sampled; a negative barrier means that the Fermi level lies in the band, and its size is rough", "in choosing the cells, any more or less O than a stoichiometric face has was priced at whichever end of the semiconductor's range of chemical potentials favours it least"], "caution": "Some of these results are doubtful; see the notes after them.", "electron_barrier_eV": 0.64, "hole_barrier_eV": 3.55, "hse06_band_gap_eV": 4.19, "interface_energy_J_per_m2": 1.25, "interface_energy_with_no_reservoir_J_per_m2": 1.44, "values_are": "means over the cells", "cells_without_a_result": 0, "barrier_standard_error_eV": 0.42, "barrier_standard_error_is": "from the difference between a cell's two interfaces", "chemical_potentials_against_the_elements_eV": {"Ga": -2.61, "O": -1.74, "V": -0.49, "Pd": -0.16}, "cells": [{"contact_face": "(110)", "contact_strains_percent": [7.0, 2.4], "area_angstrom2": 69.1, "formula": "Ga56O84Pd44V18", "electron_barrier_eV": 0.64, "hole_barrier_eV": 3.55, "interface_energy_J_per_m2": 1.25, "rough_electron_barriers_at_the_semiconductors_upper_and_lower_faces_from_the_field_in_its_middle_eV": [0.22, 1.06], "k_mesh": [6, 2, 1], "largest_force_eV_per_angstrom": 0.095, "relaxation_settled": true, "thickest_mixed_layer_angstrom": 0.0, "contact_atoms": 62, "contact_atoms_over_3.6_angstrom_from_the_semiconductors": 42, "structure_from_the_learned_potential": {"lattice_angstrom": [[5.808, 0.0, 0.0], [2.884, 11.902, 0.0], [-0.503, -5.864, 35.358]], "species": ["V", "V", "V", "Pd", "Pd", "Pd", "Pd", "Pd", "Pd", "Pd", "Pd", "Pd", "Pd", "V", "V", "Ga", "O", "O", "Ga", "Ga", "Ga", "O", "O", "O", "O", "O", "Ga", "Ga", "O", "O", "O", "O", "Ga", "O", "Ga", "O", "O", "O", "Ga", "O", "Ga", "O", "O", "Ga", "Ga", "Ga", "Ga", "Ga", "Ga", "O", "O", "O", "O", "O", "O", "Ga", "Ga", "Ga", "Ga", "O", "O", "O", "O", "O", "O", "Ga", "Ga", "Ga", "Ga", "O", "O", "O", "O", "O", "O", "Ga", "Ga", "Ga", "Ga", "O", "O", "O", "O", "O", "O", "Ga", "Ga", "Ga", "Ga", "O", "O", "O", "O", "O", "O", "Ga", "Ga", "Ga", "Ga", "O", "O", "O", "O", "O", "O", "Ga", "Ga", "Ga", "Ga", "O", "O", "O", "O", "O", "O", "Ga", "Ga", "Ga", "Ga", "O", "O", "O", "O", "O", "O", "Ga", "Ga", "Ga", "Ga", "O", "O", "O", "O", "O", "O", "Ga", "Ga", "Ga", "O", "Ga", "O", "O", "O", "O", "O", "O", "O", "Ga", "O", "Ga", "O", "O", "O", "Ga", "Ga", "V", "V", "V", "V", "Pd", "Pd", "Pd", "Pd", "Pd", "Pd", "Pd", "V", "Pd", "Pd", "Pd", "V", "V", "Pd", "Pd", "Pd", "Pd", "Pd", "Pd", "V", "V", "V", "Pd", "Pd", "Pd", "Pd", "Pd", "Pd", "Pd", "Pd", "Pd", "V", "V", "V", "Pd", "Pd", "Pd", "Pd", "Pd", "Pd", "Pd", "Pd", "Pd"], "cartesian_positions_angstrom": [[4.925, 3.983, -14.585], [4.51, 11.893, -14.465], [7.407, 8.021, -14.49], [4.861, 8.004, -14.438], [1.878, 4.013, -14.378], [7.803, 11.867, -14.335], [3.057, 6.481, -13.099], [6.034, 5.866, -13.002], [6.174, 2.077, -12.969], [6.182, 9.984, -12.957], [3.215, 9.64, -12.931], [2.996, 1.216, -12.862], [3.849, 3.837, -12.56], [5.286, 7.919, -11.888], [3.019, 11.851, -11.792], [2.678, 6.867, -10.809], [4.502, 0.1, -10.752], [4.359, 11.701, -10.707], [5.868, 4.971, -10.722], [1.42, 2.166, -10.637], [7.237, 9.869, -10.626], [6.898, 7.924, -10.568], [1.642, 4.013, -10.488], [4.412, 3.875, -10.486], [4.314, 7.992, -10.449], [2.789, 2.022, -9.212], [4.4, 1.156, -9.172], [3.054, 4.117, -9.148], [2.864, 6.053, -9.165], [2.662, 9.91, -9.149], [5.913, 9.845, -9.144], [6.05, 1.908, -9.137], [4.295, 10.734, -9.106], [5.817, 5.911, -9.091], [5.729, 7.788, -8.955], [4.319, 0.08, -7.663], [4.387, 11.814, -7.631], [4.196, 3.967, -7.596], [2.898, 7.045, -7.613], [1.611, 3.862, -7.597], [5.824, 4.816, -7.604], [7.118, 8.033, -7.572], [4.482, 7.973, -7.544], [1.406, 1.864, -7.588], [7.307, 10.054, -7.568], [4.342, 10.826, -6.066], [4.365, 1.069, -6.086], [2.982, 4.066, -6.071], [5.719, 7.822, -6.027], [2.726, 9.959, -6.092], [5.976, 1.941, -6.1], [5.931, 9.85, -6.091], [2.776, 2.04, -6.102], [2.852, 6.009, -6.099], [5.85, 5.893, -6.099], [5.802, 4.873, -4.557], [2.89, 7.029, -4.557], [7.328, 10.013, -4.557], [1.364, 1.888, -4.557], [4.192, 3.996, -4.557], [4.5, 7.906, -4.557], [1.58, 3.888, -4.557], [7.111, 8.013, -4.557], [4.309, 0.045, -4.557], [4.382, 11.857, -4.557], [4.339, 10.824, -3.038], [4.352, 1.078, -3.038], [2.982, 4.062, -3.038], [5.709, 7.839, -3.038], [2.729, 9.947, -3.038], [5.962, 1.955, -3.038], [5.926, 9.839, -3.038], [2.766, 2.062, -3.038], [2.847, 5.996, -3.038], [5.844, 5.906, -3.038], [5.802, 4.873, -1.519], [2.89, 7.029, -1.519], [7.328, 10.013, -1.519], [1.364, 1.888, -1.519], [4.192, 3.996, -1.519], [4.5, 7.906, -1.519], [1.58, 3.888, -1.519], [7.111, 8.013, -1.519], [4.309, 0.045, -1.519], [4.382, 11.857, -1.519], [4.339, 10.824, 0.0], [4.352, 1.078, 0.0], [2.982, 4.062, 0.0], [5.709, 7.839, 0.0], [2.729, 9.947, 0.0], [5.962, 1.955, 0.0], [5.926, 9.839, 0.0], [2.766, 2.062, 0.0], [2.847, 5.996, 0.0], [5.844, 5.906, 0.0], [5.802, 4.873, 1.519], [2.89, 7.029, 1.519], [7.328, 10.013, 1.519], [1.364, 1.888, 1.519], [4.192, 3.996, 1.519], [4.5, 7.906, 1.519], [1.58, 3.888, 1.519], [7.111, 8.013, 1.519], [4.309, 0.045, 1.519], [4.382, 11.857, 1.519], [4.339, 10.824, 3.038], [4.352, 1.078, 3.038], [2.982, 4.062, 3.038], [5.709, 7.839, 3.038], [2.729, 9.947, 3.038], [5.962, 1.955, 3.038], [5.926, 9.839, 3.038], [2.766, 2.062, 3.038], [2.847, 5.996, 3.038], [5.844, 5.906, 3.038], [5.802, 4.873, 4.557], [2.89, 7.029, 4.557], [7.328, 10.013, 4.557], [1.364, 1.888, 4.557], [4.192, 3.996, 4.557], [4.5, 7.906, 4.557], [1.58, 3.888, 4.557], [7.111, 8.013, 4.557], [4.309, 0.045, 4.557], [4.382, 11.857, 4.557], [4.337, 10.822, 6.099], [4.349, 1.091, 6.077], [2.973, 4.083, 6.045], [5.722, 7.82, 6.026], [2.744, 9.903, 6.064], [5.956, 1.982, 6.086], [5.929, 9.84, 6.064], [2.762, 2.069, 6.082], [2.848, 6.022, 6.112], [5.847, 5.886, 6.113], [7.306, 10.06, 7.496], [1.371, 1.797, 7.531], [2.886, 7.121, 7.584], [4.502, 7.959, 7.561], [5.82, 4.852, 7.638], [7.076, 8.017, 7.617], [4.204, 3.998, 7.606], [1.607, 3.909, 7.645], [4.367, 0.065, 7.615], [4.351, 11.784, 7.677], [2.763, 1.961, 8.939], [5.952, 9.938, 9.018], [3.018, 3.905, 9.052], [2.761, 9.868, 9.04], [5.646, 8.027, 9.049], [6.016, 1.909, 9.138], [2.965, 6.142, 9.159], [5.803, 5.896, 9.188], [4.306, 0.794, 9.321], [4.363, 10.991, 9.416], [7.426, 9.897, 10.47], [1.534, 6.154, 10.503], [1.522, 1.933, 10.519], [4.345, 6.091, 10.583], [4.843, 2.125, 11.309], [2.909, 4.078, 11.527], [3.017, -0.004, 11.501], [3.168, 11.634, 11.564], [5.81, 8.048, 11.582], [2.983, 8.096, 11.663], [5.975, 4.402, 11.706], [1.605, 6.177, 12.896], [1.383, 2.069, 12.978], [7.245, 10.002, 13.006], [4.318, 6.063, 13.083], [4.416, 9.994, 13.128], [3.92, 2.111, 13.402], [5.699, 4.023, 14.369], [2.902, 8.083, 14.37], [2.837, 0.046, 14.3], [2.781, 4.118, 14.328], [5.782, 8.063, 14.341], [5.74, 0.104, 14.317], [4.261, 6.071, 15.726], [7.218, 10.014, 15.664], [1.335, 2.1, 15.7], [4.361, 2.076, 15.778], [7.185, 6.087, 15.709], [4.303, 10.027, 15.678], [2.824, 4.075, 17.0], [5.718, 8.026, 17.049], [5.77, 0.063, 16.999], [5.741, 4.112, 17.022], [2.831, 8.07, 17.018], [2.83, 0.127, 16.978], [7.23, 6.072, 18.29], [4.323, 10.021, 18.442], [4.299, 2.089, 18.33], [1.371, 2.093, 18.333], [4.249, 6.078, 18.348], [7.118, 10.021, 18.289], [5.726, 4.183, 19.674], [2.809, 8.057, 19.679], [2.868, 0.108, 19.642], [2.812, 4.018, 19.672], [5.751, 7.994, 19.793], [5.75, 0.105, 19.658]]}, "structure_relaxed_in_r2scan": {"lattice_angstrom": [[5.808, 0.0, 0.0], [2.884, 11.902, 0.0], [-0.884, -5.901, 35.302]], "species": ["V", "V", "V", "Pd", "Pd", "Pd", "Pd", "Pd", "Pd", "Pd", "Pd", "Pd", "Pd", "V", "V", "Ga", "O", "O", "Ga", "Ga", "Ga", "O", "O", "O", "O", "O", "Ga", "Ga", "O", "O", "O", "O", "Ga", "O", "Ga", "O", "O", "O", "Ga", "O", "Ga", "O", "O", "Ga", "Ga", "Ga", "Ga", "Ga", "Ga", "O", "O", "O", "O", "O", "O", "Ga", "Ga", "Ga", "Ga", "O", "O", "O", "O", "O", "O", "Ga", "Ga", "Ga", "Ga", "O", "O", "O", "O", "O", "O", "Ga", "Ga", "Ga", "Ga", "O", "O", "O", "O", "O", "O", "Ga", "Ga", "Ga", "Ga", "O", "O", "O", "O", "O", "O", "Ga", "Ga", "Ga", "Ga", "O", "O", "O", "O", "O", "O", "Ga", "Ga", "Ga", "Ga", "O", "O", "O", "O", "O", "O", "Ga", "Ga", "Ga", "Ga", "O", "O", "O", "O", "O", "O", "Ga", "Ga", "Ga", "Ga", "O", "O", "O", "O", "O", "O", "Ga", "Ga", "Ga", "O", "Ga", "O", "O", "O", "O", "O", "O", "O", "Ga", "O", "Ga", "O", "O", "O", "Ga", "Ga", "V", "V", "V", "V", "Pd", "Pd", "Pd", "Pd", "Pd", "Pd", "Pd", "V", "Pd", "Pd", "Pd", "V", "V", "Pd", "Pd", "Pd", "Pd", "Pd", "Pd", "V", "V", "V", "Pd", "Pd", "Pd", "Pd", "Pd", "Pd", "Pd", "Pd", "Pd", "V", "V", "V", "Pd", "Pd", "Pd", "Pd", "Pd", "Pd", "Pd", "Pd", "Pd"], "cartesian_positions_angstrom": [[5.319, 4.072, -14.654], [4.941, 11.915, -14.491], [7.851, 8.026, -14.438], [5.156, 8.037, -14.47], [2.09, 4.031, -14.295], [8.064, 11.868, -14.439], [3.4, 6.395, -13.089], [6.315, 6.022, -12.926], [6.478, 1.919, -12.979], [6.547, 9.952, -12.988], [3.621, 9.827, -13.06], [3.357, 1.24, -12.862], [4.322, 3.81, -12.642], [5.183, 7.977, -11.912], [2.912, 11.863, -11.805], [2.581, 6.821, -10.892], [4.407, 0.158, -10.741], [4.226, 11.653, -10.711], [5.782, 4.952, -10.724], [1.375, 2.177, -10.61], [7.174, 9.866, -10.584], [6.881, 7.939, -10.536], [1.56, 4.014, -10.42], [4.368, 3.801, -10.422], [4.282, 8.034, -10.438], [2.726, 2.019, -9.158], [4.354, 1.185, -9.162], [3.009, 4.129, -9.161], [2.822, 6.06, -9.194], [2.614, 9.929, -9.12], [5.864, 9.859, -9.097], [6.012, 1.896, -9.096], [4.246, 10.747, -9.099], [5.753, 5.919, -9.094], [5.678, 7.792, -8.975], [4.288, 0.087, -7.649], [4.354, 11.818, -7.613], [4.16, 3.984, -7.585], [2.861, 7.039, -7.643], [1.575, 3.875, -7.556], [5.79, 4.827, -7.618], [7.078, 8.028, -7.56], [4.449, 7.961, -7.534], [1.384, 1.872, -7.587], [7.27, 10.059, -7.566], [4.326, 10.824, -6.072], [4.351, 1.073, -6.092], [2.963, 4.074, -6.085], [5.706, 7.819, -6.051], [2.706, 9.967, -6.08], [5.966, 1.933, -6.074], [5.917, 9.851, -6.064], [2.759, 2.042, -6.073], [2.836, 6.018, -6.097], [5.828, 5.892, -6.089], [5.802, 4.873, -4.557], [2.89, 7.029, -4.557], [7.328, 10.013, -4.557], [1.364, 1.888, -4.557], [4.192, 3.996, -4.557], [4.5, 7.906, -4.557], [1.58, 3.888, -4.557], [7.111, 8.013, -4.557], [4.309, 0.045, -4.557], [4.382, 11.857, -4.557], [4.339, 10.824, -3.038], [4.352, 1.078, -3.038], [2.982, 4.062, -3.038], [5.709, 7.839, -3.038], [2.729, 9.947, -3.038], [5.962, 1.955, -3.038], [5.926, 9.839, -3.038], [2.766, 2.062, -3.038], [2.847, 5.996, -3.038], [5.844, 5.906, -3.038], [5.802, 4.873, -1.519], [2.89, 7.029, -1.519], [7.328, 10.013, -1.519], [1.364, 1.888, -1.519], [4.192, 3.996, -1.519], [4.5, 7.906, -1.519], [1.58, 3.888, -1.519], [7.111, 8.013, -1.519], [4.309, 0.045, -1.519], [4.382, 11.857, -1.519], [4.339, 10.824, 0.0], [4.352, 1.078, 0.0], [2.982, 4.062, 0.0], [5.709, 7.839, 0.0], [2.729, 9.947, 0.0], [5.962, 1.955, 0.0], [5.926, 9.839, 0.0], [2.766, 2.062, 0.0], [2.847, 5.996, 0.0], [5.844, 5.906, 0.0], [5.802, 4.873, 1.519], [2.89, 7.029, 1.519], [7.328, 10.013, 1.519], [1.364, 1.888, 1.519], [4.192, 3.996, 1.519], [4.5, 7.906, 1.519], [1.58, 3.888, 1.519], [7.111, 8.013, 1.519], [4.309, 0.045, 1.519], [4.382, 11.857, 1.519], [4.339, 10.824, 3.038], [4.352, 1.078, 3.038], [2.982, 4.062, 3.038], [5.709, 7.839, 3.038], [2.729, 9.947, 3.038], [5.962, 1.955, 3.038], [5.926, 9.839, 3.038], [2.766, 2.062, 3.038], [2.847, 5.996, 3.038], [5.844, 5.906, 3.038], [5.802, 4.873, 4.557], [2.89, 7.029, 4.557], [7.328, 10.013, 4.557], [1.364, 1.888, 4.557], [4.192, 3.996, 4.557], [4.5, 7.906, 4.557], [1.58, 3.888, 4.557], [7.111, 8.013, 4.557], [4.309, 0.045, 4.557], [4.382, 11.857, 4.557], [4.339, 10.828, 6.112], [4.34, 1.087, 6.09], [2.974, 4.079, 6.063], [5.72, 7.822, 6.048], [2.742, 9.922, 6.048], [5.952, 1.967, 6.064], [5.93, 9.844, 6.049], [2.756, 2.066, 6.052], [2.853, 6.018, 6.097], [5.842, 5.889, 6.102], [7.314, 10.057, 7.502], [1.347, 1.818, 7.534], [2.883, 7.1, 7.591], [4.496, 7.944, 7.562], [5.825, 4.862, 7.645], [7.081, 8.013, 7.594], [4.215, 3.997, 7.587], [1.609, 3.916, 7.612], [4.367, 0.061, 7.614], [4.361, 11.804, 7.664], [2.755, 1.969, 8.89], [5.99, 9.941, 9.001], [3.041, 3.907, 9.058], [2.802, 9.873, 8.99], [5.638, 8.046, 9.063], [6.007, 1.927, 9.118], [2.927, 6.093, 9.141], [5.796, 5.873, 9.198], [4.313, 0.837, 9.309], [4.402, 10.997, 9.407], [7.548, 9.864, 10.467], [1.528, 6.172, 10.522], [1.566, 1.947, 10.509], [4.32, 6.123, 10.582], [4.889, 2.11, 11.303], [2.954, 4.074, 11.513], [3.064, -0.024, 11.434], [3.214, 11.638, 11.532], [5.889, 8.05, 11.556], [3.088, 8.093, 11.655], [6.022, 4.39, 11.657], [1.655, 6.166, 12.871], [1.472, 2.039, 12.938], [7.258, 9.999, 12.974], [4.404, 6.041, 13.104], [4.424, 9.987, 13.136], [3.998, 2.065, 13.402], [5.72, 3.953, 14.3], [2.925, 8.072, 14.331], [2.877, 0.024, 14.26], [2.814, 4.088, 14.268], [5.804, 8.091, 14.299], [5.78, 0.083, 14.283], [4.262, 6.044, 15.691], [7.266, 10.006, 15.608], [1.338, 2.09, 15.674], [4.416, 2.06, 15.77], [7.178, 6.069, 15.613], [4.339, 10.009, 15.67], [2.816, 4.074, 16.922], [5.703, 7.978, 17.005], [5.777, 0.022, 16.974], [5.733, 4.131, 16.956], [2.812, 8.046, 16.972], [2.831, 0.15, 16.94], [7.175, 6.053, 18.202], [4.27, 9.981, 18.435], [4.182, 2.073, 18.291], [1.37, 2.084, 18.278], [4.243, 6.076, 18.321], [7.07, 10.004, 18.206], [5.674, 4.105, 19.598], [2.758, 8.036, 19.631], [2.822, 0.041, 19.603], [2.773, 4.043, 19.56], [5.705, 8.067, 19.758], [5.738, 0.145, 19.642]]}}], "notes_on_the_results": {"notes": ["at electron barriers under 0.31 eV the Fermi level is inside r²SCAN's own conduction band, whose electrons may hold the barrier up", "the search could add or remove atoms at the chemical potentials given, as if from a reservoir, and the interface energy includes what that gained; had the two crystals been their only source, with pure elements left over, the same cells would give 1.44 J/m², or less if those elements reacted in turn", "the valence edge is the highest level on the k-mesh, without spin–orbit coupling, so the gap and the hole barrier may be a little over this method's converged values"]}, "run_times": ["structure search with the learned potential PET-MAD (202 atoms): 1,316 s on 16 vCPUs (AMD EPYC).", "r²SCAN relaxation (202 atoms): 655 s on 16 vCPUs (AMD EPYC).", "r²SCAN single point (202 atoms): 864 s on 16 vCPUs (AMD EPYC)."]}